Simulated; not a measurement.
{"formula": "CuMnCr4Se8", "space_group": "F-43m", "property": "surface energy and work function", "of": {"face": "(3 1 1)", "terminations": ["Cr (out of 3 Cr), with 2 Se (out of 3 Se) at 0.83 Å and Cr at 1.56 Å beneath it as cut", "Se (out of 3 Se), with Se at 0.15 Å, Mn at 0.43 Å, 2 Cr (out of 3 Cr) at 0.84 Å and Cu at 1.22 Å beneath it as cut"]}, "method": {"name": "r²SCAN on a slab", "program": "dft", "known_error": "In our r²SCAN tests on four faces of Fe and Ni, work functions were 0.25 to 1.0 eV too low, and Fe's mean surface energy matched measurement; other magnets' are untested."}, "notes": ["The slab was started in the crystal's magnetic order, and no other was tried at the face.", "The surface stress is rough: in our test on one face of a metal, it went from 0.8 to 1.9 N/m with the mesh and the thickness.", "The moments are sizes, for each element's outermost atoms, however deep those lie. Each is within a sphere whose radius is about 0.4 of its atom's shortest bond, so a change in that bond at the face changes the value by that alone.", "The cut isn't flat, but goes round some atoms.", "The cut breaks 7.6 Cr–Se (2.55 Å), 3.3 Cu–Se (2.41 Å) and 1.1 Mn–Se (2.46 Å) bonds per nm², for the two new faces together.", "The slab's two sides differ, so its energy and stress are their means, and any pair of numbers is in the order of the terminations.", "The slab is bare and stoichiometric. A learned potential (PET-OMat) chose its cut and starting positions, from which r²SCAN relaxed it, with its middle held. A reconstruction may have been missed, and no other thickness was tried.", "The remaining notes are on the crystal's structure and ground state.", "Without a U, r²SCAN can turn an insulating sulfide or selenide with moments into a metal, as r²SCAN did GaV₄S₈ in our tests, though most such metals had no gap in HSE06 either.", "r²SCAN can give a metal moments that are too large, or that the real one lacks, and can choose the wrong order."], "caution": "Some of these results are doubtful; see the notes after them.", "structure": {"cell": {"a": 10.514}, "sites": [["Cu", "4a", 0, 0, 0], ["Mn", "4c", 0.25, 0.25, 0.25], ["Cr", "16e", 0.6271, 0.6271, 0.6271], ["Se", "16e", 0.3851, 0.3851, 0.3851], ["Se", "16e", 0.8675, 0.8675, 0.8675]], "relaxed_in": "r²SCAN", "starting_structure": "a guess, made by putting other elements into another crystal's structure, and relaxing or resizing it with learned potentials", "slab": {"atoms": 56, "thickness_A": 12.7, "surface_cell": {"a": 7.43, "b": 12.88, "gamma": 106.8}}}, "values": {"mean_surface_energy_J_per_m2": 0.66, "work_function_eV": [4.83, 5.62], "mean_tensile_surface_stress_averaged_over_directions_N_per_m": 0.1, "outer_atoms_move_out_from_slab_middle_A": [{"Cr": -0.4}, {"Se": -0.22}], "moment_within_spheres_of_topmost_atoms_μB": [{"Cr": 3.02, "Mn": 4.19}, {"Cr": 2.88, "Mn": 3.87}], "their_moment_within_spheres_in_the_crystal_μB": [{"Cr": 2.97, "Mn": 4.1}, {"Cr": 2.97, "Mn": 4.1}]}, "ground_state": {"method": "r²SCAN", "program": "dft", "energy_above_hull_meV_per_atom": 1, "magnetic_order": "ferromagnetic"}, "notes_on_the_results": {"notes": ["Relaxing forms new Cu–Se bonds of 2.62 Å in place of severed ones.", "It moves Cu atoms by up to 2.1 Å, so the values are of a face that has rearranged, and may no longer end as it was cut.", "Another cut of this face gives 0.7 J/m², as the mean of its two sides.", "The remaining notes are on the crystal's structure and ground state.", "The Mn ions lie on a symmetry axis and, by a rough count from the net moment, may have their d level partly filled, and no run started from a Jahn–Teller distortion that alternates from ion to ion. So r²SCAN could have missed a gap that needs such a distortion, or an order of the orbitals or charges.", "The ground state's Fermi level lies about 0.5 eV below a gap of about 0.5 eV, with 1 hole between them for every 14 atoms."]}, "run_times": {"this_property": ["The learned potential PET-OMat, first guess at the structure, which DFT may not use (14 atoms): 12 s on 4 vCPUs (AMD EPYC).", "The learned potential PET-OMat, screening and relaxations of candidate slabs, 3 runs (at most 96 atoms): from 65 s (1 face) to 3.0 min (7 faces) on 16 vCPUs (Intel Xeon), summing to 6.0 min.", "r²SCAN relaxation in a fixed cell, 5 runs (spin-polarised, cell with vacuum): from 31 s (28 atoms, 25 k-points, 4 steps) to 13 min (56 atoms, 15 k-points, 5 steps) on 16 vCPUs, summing to 29 min.", "r²SCAN single point, 10 runs (spin-polarised): from 1.7 min (28 atoms, 64 k-points, cell with vacuum) to 12 min (56 atoms, 40 k-points, cell with vacuum) on 16 vCPUs, summing to 53 min.", "Together these used 24 vCPU-hours.", "These runs were for 5 cuts of its faces together."]}}